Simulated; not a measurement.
{"formula": "Y2Mo4Ga3C3", "space_group": "C2/c", "property": "plasma frequency and Fermi velocity", "method": {"name": "r²SCAN", "program": "The DFT code and BoltzTraP2 26.3.1", "known_error": "In our tests on 28 metals, its plasma frequencies missed the measured ones by 13% in the median and were mostly too high, most of all in the magnets Fe and FeSn, at 1.7 and 2.6 times the measured."}, "notes": ["BoltzTraP2 interpolated the bands from 10096 irreducible k-points. The sums over the Fermi surface are at 300 K, without spin–orbit coupling. The plasma frequency is Drude's, unscreened. All electrons are taken to have one mean free path λ, which isn't calculated. Correlations that make electrons heavier are left out."], "values": {"plasma_frequency_eV": 2.15, "rms_fermi_velocity_1e5_m_per_s": 2.59, "resistivity_times_mean_free_path_1e-16_ohm_m2": 29.3, "lowest_plasma_frequency_eV": 1.94, "highest_plasma_frequency_eV": 2.37, "resistivity_times_mean_free_path_along_best_axis_1e-16_ohm_m2": 24.3, "resistivity_times_mean_free_path_along_worst_axis_1e-16_ohm_m2": 35.2}, "structure": {"cell": {"a": 9.527, "b": 5.516, "c": 13.956, "beta": 103.99}, "sites": [["Y", "8f", 0.0379, 0.0804, 0.8811], ["Mo", "8f", 0.111, 0.4044, 0.0769], ["Mo", "8f", 0.2285, 0.4241, 0.4231], ["Ga", "4e", 0, 0.426, 0.25], ["Ga", "8f", 0.2454, 0.1568, 0.2517], ["C", "4c", 0.25, 0.25, 0], ["C", "8f", 0.0869, 0.2602, 0.4999]], "relaxed_in": "r²SCAN", "starting_structure": "a calculated one from the Open Quantum Materials Database"}, "ground_state": {"method": "r²SCAN", "program": "dft", "energy_above_hull_meV_per_atom": 0, "magnetic_order": "none"}, "notes_on_the_results": {"notes": ["The plasma frequency is 2.37 eV along b, 2.11 at 18° from a and 1.94 at 18° from the normal to the ab plane, with a root mean square of 2.15. On their own k-mesh, these sums have 0.39 states per eV and atom at the Fermi level.", "The resistivity times λ is 24.3 × 10⁻¹⁶ Ω m² along b, 30.5 at 22° from [10−1] and 35.2 along [101], with a harmonic mean of 29.3."]}, "run_times": {"this_property": ["r²SCAN single point with band energies, 23 runs (24 atoms, 144 k-points): from 33 s (bands at 70 k-points) to 3.4 min (bands at 909 k-points) on 16 vCPUs, summing to 37 min.", "BoltzTraP2, band interpolation and Boltzmann transport, 4 runs (24 atoms): from 2 s (9 bands, 70 irreducible k-points) to 9 s (10 bands, 1,214 irreducible k-points) on 4 vCPUs (Intel Xeon), summing to 16 s.", "BoltzTraP2, band interpolation and Boltzmann transport, 2 runs (24 atoms, 10 bands): 33 s (3,634 irreducible k-points) and 6.1 min (10,096 irreducible k-points) on 32 vCPUs.", "Together these used 13 vCPU-hours."]}}